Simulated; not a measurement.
{"formula": "MgV4O10", "space_group": "Amm2", "property": "phonon spectrum", "method": {"name": "harmonic phonons by finite displacements in r²SCAN+U", "program": "The DFT code for the forces and phonopy 4.13 for the dynamical matrices, with our own scripts for the force constants, their interpolation and the sums", "known_error": "In our tests of r²SCAN on magnetic insulators, mostly with a U, the highest optical frequency at Γ, without any longitudinal shift, was typically 1% from the measured one and at worst 35% (17 crystals), and the entropy, which lacks the spins' part, up to 22% too low (4). Those tests had phonopy's usual interpolation, and not this one, which hasn't been tested against measurement. It's least sure for the softest sound waves, which it can make too stiff or too soft, and so for the displacements, above all in layers, chains or molecules."}, "notes": ["The force constants are from frozen waves at 12 distinct wavevectors, on a superlattice that is at least 10 Å across. One further wave was calculated apart, and the interpolation doesn't use it.", "Its magnetic state has less symmetry than its space group, as has any distortion that comes with it, which can split modes, and where it makes two kinds of one named point, the softer is listed.", "The LO–TO splitting is from Born charges and ε∞ found by perturbation theory with PBEsol+U, on the crystal as relaxed in PBEsol+U, with a U of 2.4 eV on V, so the longitudinal modes and the highest frequency are less sure than the rest.", "The optical frequencies at Γ are without the shift of the longitudinal modes.", "The sums over the modes are given whether or not the crystal survives to each temperature, and leave out anharmonicity, thermal expansion and the spins' part.", "An instability between the calculated wavevectors could be missed, as could a weak one to a uniform strain.", "The Debye temperature is that of a Debye spectrum with the same mean frequency, and can lie far from the usual one, which rests on the sound waves.", "Wavevectors q are in the reciprocal axes of the conventional cell.", "The remaining notes are on the crystal's structure and ground state.", "r²SCAN+U can choose the wrong magnetic order, or give one to a crystal that really has none.", "A U can give moments to a compound with one d electron that really has none, as it does the metal SrVO₃, and VO₂, whose ions really pair."], "structure": {"cell": {"a": 11.167, "b": 3.605, "c": 10.057}, "sites": [["Mg", "2a", 0, 0, 0], ["V", "4c", 0.1509, 0, 0.3076], ["V", "4c", 0.3514, 0, 0.9044], ["O", "2a", 0, 0, 0.4083], ["O", "2b", 0.5, 0, 0.8393], ["O", "4c", 0.1218, 0, 0.1491], ["O", "4c", 0.1735, 0, 0.8719], ["O", "4c", 0.3201, 0, 0.3559], ["O", "4c", 0.3669, 0, 0.0589]], "relaxed_in": "r²SCAN+U (U = 1 eV on V)", "starting_structure": "a calculated one from the Alexandria database"}, "values": {"has_imaginary_modes": false, "highest_frequency_cm-1": 1121, "optical_frequencies_at_gamma_cm-1": [76, 78, 92, 131, 131, 144, 167, 173, 203, 224, 233, 236, 243, 269, 272, 279, 285, 296, 320, 335, 353, 361, 412, 420, 426, 468, 496, 527, 528, 536, 537, 538, 543, 635, 655, 674, 676, 850, 975, 1007, 1084, 1095], "highest_longitudinal_frequency_at_gamma_cm-1": 1116, "frequencies_at_zone_boundary_cm-1": {"q = (0, 0, 1)": [23, 61, 61, 82, 86, 131, 144, 146, 147, 160, 176, 188, 228, 236, 236, 237, 270, 274, 282, 284, 296, 316, 316, 357, 365, 399, 425, 434, 466, 513, 522, 528, 532, 538, 543, 543, 599, 638, 674, 676, 790, 1003, 1060, 1098, 1121], "q = (1/2, 0, 0)": [29, 46, 50, 70, 95, 102, 130, 131, 132, 139, 192, 205, 211, 214, 250, 259, 268, 272, 279, 282, 305, 314, 341, 363, 386, 402, 416, 424, 500, 519, 522, 528, 534, 539, 542, 634, 640, 674, 676, 692, 911, 981, 1007, 1085, 1095], "q = (1/2, 0, 1)": [49, 52, 65, 104, 110, 126, 132, 138, 146, 161, 179, 185, 205, 226, 234, 263, 269, 270, 274, 285, 292, 308, 334, 353, 378, 395, 401, 431, 496, 499, 521, 528, 538, 539, 542, 587, 600, 616, 675, 676, 793, 1004, 1056, 1101, 1117], "q = (0, 1/2, 1/2)": [77, 83, 99, 100, 124, 137, 158, 175, 193, 196, 208, 216, 227, 266, 290, 294, 303, 321, 328, 335, 346, 354, 381, 400, 402, 411, 418, 424, 434, 467, 472, 484, 532, 534, 543, 550, 572, 731, 736, 752, 820, 963, 996, 1078, 1087], "q = (1/2, 1/2, 1/2)": [78, 88, 91, 110, 115, 145, 147, 177, 181, 203, 211, 218, 222, 277, 293, 298, 304, 322, 324, 329, 355, 357, 361, 402, 403, 406, 420, 423, 441, 460, 471, 492, 522, 529, 545, 560, 573, 732, 735, 753, 820, 963, 996, 1078, 1087]}, "dispersion_cm-1": {"(ζ, 0, 0)": {"ζ = 0": [0, 0, 0, 77, 78, 92, 131, 131, 145, 167, 184, 203, 226, 233, 236, 243, 269, 272, 279, 285, 308, 320, 339, 353, 364, 412, 426, 429, 496, 515, 527, 528, 537, 538, 543, 616, 655, 674, 676, 683, 908, 980, 1007, 1085, 1095], "ζ = 1/4*": [17, 30, 51, 65, 75, 105, 130, 131, 139, 153, 190, 204, 218, 219, 248, 250, 269, 272, 279, 284, 306, 316, 341, 357, 373, 410, 421, 426, 498, 516, 525, 528, 535, 539, 543, 623, 650, 674, 676, 687, 909, 980, 1007, 1085, 1095], "ζ = 1/2": [29, 46, 50, 70, 95, 102, 130, 131, 132, 139, 192, 205, 211, 214, 250, 259, 268, 272, 279, 282, 305, 314, 341, 363, 386, 402, 416, 424, 500, 519, 522, 528, 534, 539, 542, 634, 640, 674, 676, 692, 911, 981, 1007, 1085, 1095]}, "(0, ζ, 0)": {"ζ = 0": [0, 0, 0, 76, 78, 92, 131, 144, 144, 167, 173, 205, 224, 233, 240, 243, 272, 279, 285, 296, 297, 320, 335, 353, 361, 412, 420, 426, 468, 496, 527, 530, 536, 537, 538, 635, 655, 674, 674, 782, 850, 975, 1007, 1084, 1095], "ζ = 1/2*": [67, 81, 104, 106, 133, 134, 160, 162, 195, 200, 204, 220, 223, 265, 294, 295, 303, 319, 327, 337, 349, 356, 381, 398, 400, 412, 418, 421, 435, 468, 473, 484, 531, 534, 544, 549, 573, 732, 736, 752, 820, 963, 996, 1078, 1087], "ζ = 1": [23, 61, 61, 82, 86, 131, 144, 146, 147, 160, 176, 188, 228, 236, 236, 237, 270, 274, 282, 284, 296, 316, 316, 357, 365, 399, 425, 434, 466, 513, 522, 528, 532, 538, 543, 543, 599, 638, 674, 676, 790, 1003, 1060, 1098, 1121]}, "(0, 0, ζ)": {"ζ = 0": [0, 0, 0, 76, 78, 93, 131, 131, 144, 167, 173, 203, 224, 233, 236, 244, 269, 272, 285, 295, 296, 321, 335, 356, 361, 415, 420, 435, 468, 507, 528, 528, 536, 538, 543, 548, 635, 656, 674, 676, 850, 975, 1046, 1084, 1116], "ζ = 1/2*": [16, 39, 67, 70, 83, 120, 131, 137, 144, 166, 173, 191, 233, 234, 235, 236, 270, 273, 288, 291, 293, 318, 320, 360, 369, 400, 428, 432, 468, 511, 524, 529, 535, 539, 544, 546, 618, 647, 674, 677, 815, 991, 1054, 1091, 1118], "ζ = 1": [23, 61, 61, 82, 86, 131, 144, 146, 147, 160, 176, 188, 228, 236, 236, 237, 270, 274, 282, 284, 296, 316, 316, 357, 365, 399, 425, 434, 466, 513, 522, 528, 532, 538, 543, 543, 599, 638, 674, 676, 790, 1003, 1060, 1098, 1121]}}, "density_of_states": {"bin_width_cm-1": 100, "percent_of_modes": [8, 16, 16, 16, 13, 12, 2, 5, 2, 3, 5, 1]}, "mean_frequency_cm-1": 415, "mean_frequency_by_element_cm-1": {"Mg": 303, "V": 368, "O": 446}, "debye_temperature_of_the_mean_frequency_K": 797, "widest_gap_cm-1": 50, "branch_groups": [{"branches": 40, "range_cm-1": [0, 782], "kinetic_energy_percent": {"O": 65, "V": 27}}, {"branches": 1, "range_cm-1": [790, 911], "kinetic_energy_percent": {"O": 88, "V": 11}}, {"branches": 2, "range_cm-1": [961, 1060], "kinetic_energy_percent": {"O": 77, "V": 23}}, {"branches": 2, "range_cm-1": [1077, 1121], "kinetic_energy_percent": {"O": 75, "V": 25}}], "zero_point_energy_meV_per_atom": 77.3, "vibrational_free_energy_meV_per_atom": {"50 K": 77, "100 K": 76, "200 K": 67, "298 K": 52, "600 K": -29, "1000 K": -189}, "vibrational_entropy_J_per_K_mol_atoms": {"50 K": 1.3, "100 K": 4.5, "200 K": 11.7, "298 K": 18.1, "600 K": 32.3, "1000 K": 44.2}, "isochoric_heat_capacity_J_per_K_mol_atoms": {"50 K": 2.7, "100 K": 7.0, "200 K": 13.9, "298 K": 17.8, "600 K": 22.4, "1000 K": 23.9}, "isochoric_specific_heat_at_298_K_J_per_g_K": 0.689, "mean_on_site_force_constant_N_per_m": {"Mg": 154, "V": 613, "O": 261}, "rms_displacement_along_one_axis_at_298_K_Å": {"Mg": 0.1, "V": 0.087, "O": 0.118}, "rms_displacement_along_one_axis_at_0_K_Å": {"Mg": 0.055, "V": 0.04, "O": 0.064}, "rms_displacement_by_axis_at_298_K_Å": {"Mg": {"a": 0.121, "b": 0.083, "c": 0.092}, "V": {"a": 0.07, "b": 0.084, "c": 0.103}, "O": {"a": 0.098, "b": 0.13, "c": 0.123}}}, "ground_state": {"method": "r²SCAN+U", "program": "dft", "energy_above_hull_meV_per_atom": 67, "magnetic_order": "antiferromagnetic"}, "notes_on_the_results": {"notes": ["For the interpolation, each force constant, apart from the dipoles' part, which is summed by Ewald's method, is shared among its pair's periodic images, with weights that fall as the seventh power of their distance, and the shares are then adjusted to meet Born and Huang's conditions of rotational invariance and zero stress. That leaves the modes at the superlattice's own wavevectors as they were calculated.", "Calculated apart, the lowest mode is 14 cm⁻¹ at q = (0, 0, 2/5), where the interpolation gives 13.", "The zone's boundary is listed only where a wave doubles the cell. The softest mode there has 56% of its kinetic energy on V and 41% on O, and moves the atoms mostly along b.", "The forces are those of its calculated antiferromagnetic order at 0 K.", "The dispersion's lines are in the reciprocal axes of the conventional cell, and run from Γ up to the wave that doubles the primitive cell. A point with * is interpolated, which is least sure for the lowest branches, and can make a real mode imaginary, or an imaginary one real. At ζ = 0 the longitudinal modes have their shift for that direction. The moments make some equivalent directions unlike. Each line is only one of those, and its indices don't say which.", "The remaining notes are on the crystal's structure and ground state.", "Another structure of this formula, one from the Materials Project in space group P-1, lies 47 meV per atom below the crystal."]}, "run_times": {"this_property": ["r²SCAN+U single point, 332 runs (spin-polarised): from 58 s (30 atoms, 160 k-points) to 25 min (150 atoms, 30 k-points) on 16 vCPUs, summing to 31 h.", "PBEsol+U single point, 2 runs (30 atoms, 24 k-points, spin-polarised): 30 to 41 s each on 4 vCPUs (AMD EPYC).", "PBEsol+U single point (30 atoms, 96 k-points, spin-polarised): 41 s on 16 vCPUs (AMD EPYC).", "PBEsol+U search for the lowest filling of the orbitals (30 atoms, 8 k-points, spin-polarised, light settings): 17 s on 4 vCPUs (AMD EPYC).", "PBEsol+U relaxation (30 atoms, 48 k-points, spin-polarised, 6 steps): 49 s on 16 vCPUs (AMD EPYC).", "PBEsol+U single point with band energies, 2 runs (30 atoms, 96 k-points, spin-polarised): 44 s (bands at 20 k-points) and 98 s (bands at 124 k-points) on 16 vCPUs (AMD EPYC).", "PBEsol+U DFPT permittivity and Born charges with their ground state (30 atoms, 96 k-points, further k-points of its own for the field's response, spin-polarised): 4.6 min on 16 vCPUs (AMD EPYC).", "phonopy, phonon spectrum and thermal properties from given force constants (15 atoms): 14 s on 4 vCPUs (Intel Xeon).", "phonopy, phonon spectrum and thermal properties from given force constants (15 atoms): 48 s on 1 vCPU (Intel Xeon).", "phonopy, phonon density of states from given force constants (15 atoms): 16 s on 1 vCPU (Intel Xeon).", "phonopy, phonon dispersion from given force constants (15 atoms): 1 s on 1 vCPU (Intel Xeon).", "Together these used 498 vCPU-hours."]}}